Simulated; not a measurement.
{"formula": "Nb3GaN", "space_group": "Cmcm", "property": "Bader charges", "method": {"name": "r²SCAN, with Bader's analysis of the density", "program": "our DFT code", "known_error": "In our tests on over 100 crystals, our DFT code's and VASP's mean charges of an element differed by 0.01 e in the median, and by about 0.3 e at most, in perchlorates, where our DFT code's match a calculation with all the electrons."}, "notes": ["A Bader charge is not an oxidation state: in a salt it's usually smaller, and in an alloy it also counts how the atoms share the space.", "Our own script averages the atoms' charges, and gives any maximum of the density on a bond between two like atoms of a non-metal or metalloid to those atoms.", "Electrons between the atoms, as in an electride, count as an atom's unless the density has a maximum there."], "values": {"mean_charges_e": {"Nb": 0.96, "Ga": -1.12, "N": -1.76}, "mean_basin_volumes_Å3": {"Nb": 14.9, "Ga": 17.6, "N": 10.2}}, "structure": {"cell": {"a": 3.293, "b": 10.571, "c": 8.339}, "sites": [["Nb", "4c", 0, 0.0465, 0.25], ["Nb", "8f", 0, 0.367, 0.0506], ["Ga", "4c", 0, 0.7438, 0.25], ["N", "4a", 0, 0, 0]], "relaxed_in": "r²SCAN", "starting_structure": "a calculated one, made by putting other elements into a structure from the Materials Project or the Crystallography Open Database and relaxing it with the learned potential PET-OMat"}, "ground_state": {"method": "r²SCAN", "program": "our DFT code", "energy_above_hull_meV_per_atom": 8, "magnetic_order": "none"}, "run_times": {"this_property": ["Our DFT code, r²SCAN single point with Bader charges (10 atoms, 600 k-points): 37 s on 4 vCPUs (AMD EPYC)."]}}